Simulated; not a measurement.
{"material": "amorphous SiO₂/largely crystalline HfO₂ with an oxide layer of 75% Nb and 25% Y", "family": "dipole layers between amorphous silica and largely crystalline hafnia", "design": {"dopant": "Y", "codopant": "Nb", "share": 75}, "added_cations_1e14_per_cm2": {"Nb": 5.44, "Y": 1.81}, "method": "Learned potentials made this structure. NEP89 quenched the two films, and PET-MAD relaxed them, and then, with every mass set to 25 u, melted the middle of the stack at 5000 K, held it at 3200 K for 4.5 ps, cooled it to 1400 K in 9 ps and then to 100 K, and relaxed it. r²SCAN at 500 eV (PAW, Γ point, dipole correction) then relaxed it for up to 12 steps, towards 0.12 eV/Å. Atoms tagged 0 stayed where the potentials put them, and those tagged 2 moved as one body. The undoped stacks' and crystalline oxides' values were calculated beforehand in the DFT code, with the same PAW files. A threshold shift is the vacuum step of a blank, which is the same stack with a layer of HfO₂, less this stack's.", "check_against_measurements": "This method missed its check: for six elements, differences between mean shifts were 0.32 V off, where 0.25 was allowed and predicting no change gives 0.44. That supports a large change's direction, and not its size. The other quantities are unchecked. No measured shift was compared for Nb. Measured with Y alone, in other stacks: −0.14 V for 0.1 nm of its oxide, and −0.22 V for 0.7 nm (Zheng et al., IEEE Transactions on Electron Devices, 2022).", "limits": "There is no silicon channel, gate metal or fixed charge, and the layer was put at the interface by hand. The potentials have no explicit long-range electrostatics. PET-MAD's energies favour large dipoles more than r²SCAN's do, so it probably exaggerates differences between layers. The slab's free faces can set its gap. The melt's height is fixed by an assumed volume for each oxide, which the added thickness mostly repeats.", "note": "This is one small glass. Its step scatters from glass to glass by 0.6 to 1.2 V, depending on the layer, so only the mean of many is a prediction. A state's shares are as the DFT code divides it among the atoms, and another division would give other shares.", "zero_of_the_shifts": "The blank only adds HfO₂ to HfO₂, which should shift nothing, yet its vacuum step lies 0.26 ± 0.05 V from that of the stack with no layer, for an unknown cause. So the zero of these shifts is unsure by about that much, and those from the blank were mostly more negative than the measured ones. This layer's mean shift is negative from the blank and positive from the stack with no layer, so the calculation doesn't show which way it moves a threshold.", "threshold_shift_of_all_cells_V": {"mean": -0.268, "standard_error": 0.062, "cells": 126, "mean_from_the_stack_with_no_layer": 0.007}, "r2SCAN": {"vacuum_step_hafnia_less_silica_eV": -1.565, "slab_gap_eV": 3.413, "highest_filled_state_shares": {"O": 0.96, "Si": 0.0, "Hf": 0.04, "Y": 0.0, "Nb": 0.0}, "lowest_empty_state_shares": {"O": 0.32, "Si": 0.01, "Hf": 0.02, "Y": 0.01, "Nb": 0.64}, "threshold_shift_V": -0.293, "largest_force_left_eV_per_angstrom": 0.146, "dopants": {"Nb": {"effective_coordination_number": 5.19, "oxygen_bond_angstrom": 1.946, "share_of_its_oxygens_on_Si": 0.23, "share_of_its_oxygens_on_Hf": 0.71}, "Y": {"effective_coordination_number": 6.64, "oxygen_bond_angstrom": 2.313, "share_of_its_oxygens_on_Si": 0.21, "share_of_its_oxygens_on_Hf": 0.71}}, "Si_O_Si_bridges": 42, "oxygens_on_one_Si": 12, "O_O_bonds": 0}, "structure_from_the_learned_potentials": {"cell_angstrom": [10.5, 10.5, 30.0], "elements": "O O Si O Si O O O O O Si Si O O O O O O O Si O O Si O O O O O Si O O O O Si O Si O Si O O Si O O O Si O O O Si O Si Si Si Si Si O O O O O O O O O Si Si Si Si O Si O Si Hf O O O Hf Hf O O O O O O Hf Hf O O O O O O O O O O O O O O O Hf Hf O O Hf Hf O O Hf Hf O O O Hf O O Hf Hf Hf O Hf O O O O O Hf O O Hf Hf O Hf O O O O Hf Hf O O Hf Hf O O O Y Nb O O O Nb Nb O O O O O O O O Nb Nb O O O Nb Y O", "tags": "00010011011110000011101100110101000001010110010010111111110011111000000011221221212122212111122122222211211112222122112211212112221121111212111211111111111111111111111111", "positions_angstrom": [[3.497, 2.172, 6.426], [4.709, 10.22, 8.753], [0.591, 2.062, 8.787], [7.552, 2.607, 9.609], [2.102, 1.363, 6.436], [1.678, 7.81, 5.328], [0.71, 1.982, 10.397], [2.846, 3.287, 10.97], [9.574, 1.588, 8.444], [8.536, 0.293, 10.592], [6.834, 4.015, 9.913], [8.98, 5.452, 11.721], [5.472, 3.724, 10.708], [1.025, 2.388, 5.77], [9.637, 4.157, 6.518], [4.038, 8.484, 5.98], [7.383, 0.137, 8.395], [5.687, 0.768, 6.586], [4.594, 7.227, 11.282], [4.027, 4.324, 11.004], [9.884, 6.19, 10.589], [10.448, 8.305, 9.061], [4.511, 0.992, 9.718], [7.672, 4.946, 10.927], [1.365, 6.654, 7.708], [8.922, 6.267, 8.139], [8.119, 8.12, 10.064], [2.346, 7.78, 9.987], [2.509, 8.99, 6.086], [9.86, 0.109, 18.602], [2.26, 10.498, 5.56], [3.0, 0.839, 10.244], [4.19, 7.248, 8.356], [8.236, 1.189, 9.263], [9.948, 6.637, 5.793], [6.011, 10.142, 7.727], [7.526, 5.428, 6.099], [3.754, 6.963, 9.891], [5.747, 3.474, 6.5], [5.971, 6.502, 13.53], [4.978, 2.168, 7.04], [9.591, 4.168, 12.521], [0.026, 4.584, 15.463], [4.911, 2.234, 8.683], [9.001, 5.64, 6.647], [8.697, 6.49, 12.938], [5.216, 6.1, 6.46], [1.629, 1.094, 7.984], [1.531, 1.34, 14.128], [0.963, 3.523, 8.147], [4.543, 6.482, 12.769], [9.309, 7.198, 9.428], [5.472, 10.379, 12.338], [2.148, 1.88, 11.121], [6.806, 5.913, 14.792], [3.572, 5.37, 9.872], [4.097, 4.948, 12.489], [2.164, 1.521, 12.659], [6.573, 4.87, 8.553], [2.074, 9.091, 7.638], [1.16, 10.3, 14.189], [5.412, 0.912, 11.054], [0.847, 7.631, 13.561], [4.046, 9.641, 12.617], [8.161, 9.324, 11.198], [6.244, 4.941, 6.946], [4.938, 7.596, 6.988], [1.471, 7.997, 8.634], [6.199, 8.6, 7.26], [1.042, 6.544, 6.109], [1.518, 5.007, 5.825], [0.704, 3.779, 6.545], [9.019, 6.981, 17.239], [4.647, 2.728, 20.62], [6.342, 6.647, 22.857], [9.842, 4.124, 22.667], [4.936, 1.296, 19.14], [8.092, 5.532, 23.149], [8.087, 9.411, 24.603], [8.102, 4.548, 20.86], [6.342, 4.123, 22.665], [6.49, 10.353, 19.22], [2.841, 6.647, 22.859], [3.085, 4.502, 16.239], [4.591, 5.533, 23.149], [1.09, 0.284, 23.135], [8.095, 6.972, 24.669], [8.356, 1.385, 20.9], [9.841, 1.404, 22.849], [0.998, 2.828, 20.553], [2.706, 7.788, 19.593], [5.82, 5.012, 18.622], [4.45, 10.306, 17.703], [4.589, 9.412, 24.607], [4.591, 6.971, 24.672], [1.021, 2.324, 17.219], [6.338, 9.375, 22.654], [4.59, 4.158, 24.618], [9.842, 6.65, 22.847], [4.589, 1.716, 24.664], [9.842, 9.378, 22.652], [6.342, 8.122, 24.24], [2.518, 8.932, 13.662], [4.259, 0.113, 20.721], [2.841, 9.373, 22.653], [4.354, 5.82, 17.536], [0.898, 1.243, 19.099], [8.711, 2.736, 16.19], [2.037, 10.099, 18.647], [1.09, 5.532, 23.148], [9.842, 8.12, 24.234], [1.092, 4.158, 24.62], [1.091, 1.716, 24.666], [3.08, 4.967, 18.944], [2.841, 8.121, 24.24], [2.84, 1.399, 22.848], [6.662, 2.546, 19.021], [8.152, 0.959, 18.91], [9.841, 2.866, 24.247], [6.341, 2.865, 24.246], [7.94, 6.953, 15.335], [3.043, 8.81, 17.49], [8.09, 4.158, 24.622], [8.572, 5.046, 17.491], [2.839, 4.123, 22.664], [0.298, 2.333, 14.273], [2.71, 1.746, 15.22], [4.589, 0.283, 23.133], [1.086, 6.971, 24.669], [6.341, 1.399, 22.851], [7.364, 0.293, 14.94], [2.898, 3.796, 20.565], [8.091, 1.716, 24.668], [2.659, 9.523, 20.599], [2.843, 8.827, 15.572], [0.671, 4.887, 18.134], [4.852, 7.777, 17.731], [1.09, 9.411, 24.606], [9.454, 3.044, 20.924], [8.091, 0.286, 23.134], [7.66, 8.212, 17.932], [4.54, 5.219, 21.087], [6.129, 4.154, 20.455], [2.841, 2.865, 24.243], [9.292, 8.948, 12.297], [6.702, 9.363, 11.932], [8.803, 9.485, 14.786], [6.821, 3.697, 17.0], [10.122, 3.742, 17.119], [1.154, 0.22, 20.974], [5.87, 0.633, 13.697], [10.402, 7.242, 18.766], [1.448, 6.321, 19.211], [2.996, 2.733, 16.796], [8.229, 1.787, 13.751], [9.493, 2.69, 18.884], [2.426, 6.814, 17.265], [3.361, 7.009, 13.744], [6.19, 9.222, 15.639], [10.364, 7.405, 15.832], [2.936, 2.15, 18.809], [1.337, 5.506, 20.899], [9.471, 7.941, 13.948], [6.202, 9.301, 17.453], [7.514, 4.443, 14.602], [5.732, 5.527, 16.01], [7.236, 0.622, 16.942], [9.144, 3.27, 14.165], [1.629, 6.22, 15.256], [4.82, 2.502, 17.124]]}, "structure_after_r2SCAN": {"cell_angstrom": [10.5, 10.5, 30.0], "elements": "O O Si O Si O O O O O Si Si O O O O O O O Si O O Si O O O O O Si O O O O Si O Si O Si O O Si O O O Si O O O Si O Si Si Si Si Si O O O O O O O O O Si Si Si Si O Si O Si Hf O O O Hf Hf O O O O O O Hf Hf O O O O O O O O O O O O O O O Hf Hf O O Hf Hf O O Hf Hf O O O Hf O O Hf Hf Hf O Hf O O O O O Hf O O Hf Hf O Hf O O O O Hf Hf O O Hf Hf O O O Y Nb O O O Nb Nb O O O O O O O O Nb Nb O O O Nb Y O", "tags": "00010011011110000011101100110101000001010110010010111111110011111000000011221221212122212111122122222211211112222122112211212112221121111212111211111111111111111111111111", "positions_angstrom": [[3.497, 2.172, 6.426], [4.709, 10.22, 8.753], [0.591, 2.062, 8.787], [7.554, 2.62, 9.625], [2.102, 1.363, 6.436], [1.678, 7.81, 5.328], [0.781, 2.07, 10.395], [2.882, 3.297, 11.452], [9.574, 1.588, 8.444], [8.586, 0.323, 10.58], [6.806, 4.022, 9.928], [8.951, 5.537, 11.67], [5.43, 3.722, 10.719], [1.025, 2.388, 5.77], [9.637, 4.157, 6.518], [4.038, 8.484, 5.98], [7.383, 0.137, 8.395], [5.687, 0.768, 6.586], [4.656, 7.293, 11.189], [4.034, 4.362, 11.17], [9.877, 6.21, 10.536], [10.448, 8.305, 9.061], [4.563, 1.005, 9.707], [7.613, 5.006, 10.932], [1.365, 6.654, 7.708], [8.922, 6.267, 8.139], [8.098, 8.146, 10.022], [2.338, 7.768, 9.981], [2.509, 8.99, 6.086], [10.092, 0.622, 18.318], [2.26, 10.498, 5.56], [3.07, 0.974, 10.26], [4.19, 7.248, 8.356], [8.236, 1.189, 9.263], [9.948, 6.637, 5.793], [6.011, 10.142, 7.727], [7.526, 5.428, 6.099], [3.739, 6.947, 9.882], [5.747, 3.474, 6.5], [6.093, 6.834, 13.402], [4.978, 2.168, 7.04], [9.601, 4.239, 12.398], [0.039, 4.783, 15.166], [4.911, 2.234, 8.683], [9.001, 5.64, 6.647], [8.737, 6.598, 12.879], [5.216, 6.1, 6.46], [1.629, 1.094, 7.984], [1.497, 1.373, 14.164], [0.963, 3.523, 8.147], [4.627, 6.694, 12.731], [9.295, 7.222, 9.398], [5.563, 10.419, 12.259], [2.17, 1.896, 11.198], [6.972, 6.24, 14.627], [3.5, 5.352, 10.007], [4.263, 5.116, 12.579], [2.037, 1.157, 12.622], [6.573, 4.87, 8.553], [2.074, 9.091, 7.638], [1.202, 10.359, 14.53], [5.561, 0.919, 10.961], [0.974, 7.818, 13.488], [4.142, 9.67, 12.391], [8.246, 9.34, 11.154], [6.244, 4.941, 6.946], [4.938, 7.596, 6.988], [1.471, 7.997, 8.634], [6.199, 8.6, 7.26], [1.042, 6.544, 6.109], [1.518, 5.007, 5.825], [0.704, 3.779, 6.545], [9.286, 7.265, 17.2], [4.836, 3.198, 20.386], [6.524, 7.185, 22.607], [10.024, 4.662, 22.418], [5.171, 1.712, 18.945], [8.274, 6.069, 22.9], [8.269, 9.948, 24.353], [8.286, 4.979, 20.599], [6.524, 4.66, 22.416], [6.761, 10.777, 19.092], [3.023, 7.184, 22.609], [3.257, 4.848, 16.022], [4.773, 6.07, 22.899], [1.272, 0.822, 22.885], [8.277, 7.51, 24.42], [8.557, 1.836, 20.661], [10.023, 1.941, 22.599], [1.215, 3.295, 20.343], [2.857, 8.211, 19.426], [5.877, 5.359, 18.384], [4.717, 10.683, 17.607], [4.771, 9.949, 24.357], [4.773, 7.509, 24.423], [1.224, 2.918, 17.108], [6.52, 9.913, 22.404], [4.772, 4.696, 24.369], [10.024, 7.187, 22.598], [4.771, 2.254, 24.414], [10.024, 9.916, 22.402], [6.524, 8.659, 23.99], [2.614, 9.19, 13.558], [4.457, 0.58, 20.525], [3.023, 9.91, 22.403], [4.483, 6.254, 17.308], [1.13, 1.688, 18.897], [8.842, 3.071, 16.158], [2.246, 10.54, 18.4], [1.272, 6.07, 22.898], [10.024, 8.657, 23.985], [1.274, 4.696, 24.37], [1.273, 2.253, 24.416], [3.105, 5.366, 18.655], [3.023, 8.659, 23.99], [3.022, 1.936, 22.598], [6.867, 2.968, 18.777], [8.363, 1.425, 18.641], [10.023, 3.403, 23.998], [6.523, 3.402, 23.996], [8.129, 7.22, 15.23], [3.295, 9.286, 17.204], [8.272, 4.695, 24.372], [8.634, 5.376, 17.38], [3.021, 4.66, 22.414], [0.283, 2.396, 14.148], [2.73, 2.028, 15.073], [4.771, 0.82, 22.884], [1.268, 7.508, 24.42], [6.523, 1.937, 22.602], [7.388, 0.41, 14.786], [3.088, 4.27, 20.338], [8.273, 2.254, 24.418], [2.863, 9.984, 20.356], [3.426, 9.386, 15.305], [0.682, 5.735, 17.494], [5.016, 8.159, 17.684], [1.272, 9.948, 24.356], [9.653, 3.495, 20.731], [8.273, 0.823, 22.884], [7.879, 8.464, 17.896], [4.715, 5.708, 20.82], [6.307, 4.61, 20.217], [3.023, 3.402, 23.994], [9.486, 8.969, 12.118], [6.848, 9.423, 11.995], [8.881, 9.7, 14.507], [6.89, 4.081, 16.748], [10.197, 4.166, 16.979], [1.369, 0.694, 20.737], [5.83, 0.728, 13.616], [10.548, 7.782, 18.766], [1.612, 6.829, 18.97], [3.182, 3.08, 16.57], [8.159, 2.033, 13.764], [9.722, 3.184, 18.717], [2.636, 7.325, 17.004], [3.436, 7.25, 13.686], [6.363, 9.358, 15.633], [10.505, 7.748, 15.726], [3.17, 2.543, 18.57], [1.478, 5.967, 20.632], [9.582, 8.105, 13.852], [6.454, 9.58, 17.44], [7.584, 4.712, 14.505], [5.855, 5.937, 15.831], [7.449, 0.859, 16.76], [9.198, 3.462, 14.079], [1.66, 6.395, 15.17], [5.007, 2.806, 16.853]]}, "run_times": ["melt and quench of 2 cells with the learned potential PET-MAD, 64 runs (170 atoms): 3,307 to 7,091 s each on 4 vCPUs (AMD EPYC, Intel Xeon).", "r²SCAN relaxation, 127 runs (170 atoms): 112 to 1,051 s each on 16 vCPUs (AMD EPYC, Intel Xeon).", "HSE06 single point, 4 runs (170 atoms): 429 to 949 s each on 16 vCPUs (AMD EPYC, Intel Xeon)."]}